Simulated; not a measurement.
{"formula": "Mn5CrO8", "space_group": "C2/m", "property": "a calculation that gave no result", "of": {"calculation": "magnetocrystalline anisotropy", "settings": {"functional": "r2SCAN", "self-consistent": false}}, "method": {"name": "magnetocrystalline anisotropy, for the crystal as relaxed in r²SCAN+U (U = 1.7 eV on Mn and 1 eV on Cr)", "program": "dft"}, "notes": ["The remaining notes are on the crystal's structure and ground state.", "In our tests on oxides, the gap in r²SCAN with a U missed measured ones by 0.5 eV on average, and was about as often too wide as too narrow.", "r²SCAN+U can choose the wrong magnetic order, or give one to a crystal that really has none."], "caution": "The crystal's structure or ground state is in some doubt; see the notes after the results.", "structure": {"cell": {"a": 10.77, "b": 5.831, "c": 5.86, "beta": 122.26}, "sites": [["Mn", "2a", 0, 0, 0], ["Mn", "4f", 0.25, 0.25, 0.5], ["Mn", "4i", 0.3718, 0, 0.1162], ["Cr", "2c", 0, 0, 0.5], ["O", "4i", 0.2238, 0, 0.6999], ["O", "4i", 0.2486, 0, 0.2841], ["O", "8j", 0.0056, 0.2236, 0.2495]], "relaxed_in": "r²SCAN+U (U = 1.7 eV on Mn and 1 eV on Cr)", "starting_structure": "a calculated one from the Materials Project"}, "ground_state": {"method": "r²SCAN+U", "program": "dft", "energy_above_hull_meV_per_atom": 12, "magnetic_order": "antiferromagnetic", "kind_of_order_is_decided_in_this_method": false}, "notes_on_the_results": {"notes": ["The anisotropy is not settled, since the spins' response to spin–orbit coupling comes out unstable. An unstable response may be the method's fault, or the calculated collinear order may be no minimum.", "The remaining notes are on the crystal's structure and ground state.", "The magnetic order is undecided, since the lowest states are too close to rank with confidence.", "The gap depends on the order: in r²SCAN+U and on the same k-points, another state, with a net moment of 1.0 μB per formula unit, has a gap that is 0.16 eV narrower."]}, "run_times": {"this_calculation": ["r²SCAN single point with force-theorem magnetic anisotropy, stopped by an error, 3 runs (28 atoms, 32 k-points, spin-polarised): 96 s to 3.2 min each on 16 vCPUs (AMD EPYC), summing to 6.4 min."]}}